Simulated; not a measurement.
{"material": "amorphous SiO₂/largely crystalline HfO₂ with an oxide layer of 50% Mo and 50% Pr", "family": "dipole layers between amorphous silica and largely crystalline hafnia", "design": {"dopant": "Pr", "codopant": "Mo", "share": 50}, "added_cations_1e14_per_cm2": {"Mo": 3.63, "Pr": 3.63}, "method": "Learned potentials made this structure. NEP89 quenched the two films, and PET-MAD relaxed them, and then, with every mass set to 25 u, melted the middle of the stack at 5000 K, held it at 3200 K for 4.5 ps, cooled it to 1400 K in 9 ps and then to 100 K, and relaxed it. r²SCAN in our DFT code at 500 eV (PAW, Γ point, dipole correction) then relaxed it for up to 12 steps, towards 0.12 eV/Å. Atoms tagged 0 stayed where the potentials put them, and those tagged 2 moved as one body. The undoped stacks' and crystalline oxides' values were calculated beforehand in our DFT code, with the same PAW files. A threshold shift is the vacuum step of a blank, which is the same stack with a layer of HfO₂, less this stack's. The learned potential is poor for open 4f shells, so it melted La in place of Pr, and only the DFT relaxation tells the two apart. There Pr is trivalent, with its 4f electrons held in the core, so their levels are left out of the gap.", "check_against_measurements": {"summary": "This method missed its check against measured shifts twice. At first, against the stack with no layer, only three of La, Al, Y, Mg and Sc had the right sign, where four were asked. The blank was brought in after that, and Ti, Ta, Sr and three lanthanides were tried, the last with Y standing in for them in the melt. Differences between layers were then 0.32 V off (root mean square), where 0.25 was allowed and predicting no change gives 0.44. Against the blank, ten of the 11 shifts were too negative, and two of the three measured as positive weren't reproduced. The most negative shift was about twice the largest reported for it, and for the four new elements with negative measured shifts, differences were no better than predicting none. So the check supports a large change's direction, and not its size. Most measured doses are unknown, and two values are inferred from abstracts. The other elements, and the gap, thickness and energy, are unchecked.", "properties": {"threshold shift": {"bar": "missed, with differences between layers 0.32 V off, where 0.25 was allowed and predicting no change gives 0.44, and two of three measured positive shifts not reproduced", "least_change_taken_as_resolved": "0.75 V"}}}, "limits": "There is no silicon channel, gate metal or fixed charge, and the layer was put at the interface by hand. The potentials have no explicit long-range electrostatics. PET-MAD's energies favour large dipoles more than r²SCAN's do, so it probably exaggerates differences between layers. The slab's free faces can set its gap. The melt's height is fixed by an assumed volume for each oxide, which the added thickness mostly repeats.", "caution": "Some of these results are doubtful; see the notes after them.", "zero_of_the_shifts": "The blank only adds HfO₂ to HfO₂, which should shift nothing, yet its vacuum step lies 0.26 ± 0.05 V from that of the stack with no layer, for an unknown cause. So the zero of these shifts is unsure by about that much, and those from the blank were mostly more negative than the measured ones.", "cells": 127, "threshold_shift_V": {"mean": -0.447, "standard_error": 0.077}, "added_thickness_angstrom": {"mean": 3.603, "standard_error": 0.027}, "slab_gap_r2SCAN_plus_HSE06_opening_eV": {"mean": 3.405, "standard_error": 0.047}, "energy_per_cation_from_crystalline_oxide_eV": {"mean": -0.472, "standard_error": 0.035}, "single_cells_shifts_V": [0.5, -1.73, -3.14, -0.17, -1.09, -0.12, -0.85, -1.81, -0.21, 0.52, 0.16, 0.61, -2.53, -1.31, -0.53, -0.78, -0.95, -1.4, 0.09, 1.52, -1.18, 0.09, -0.84, -0.76, 0.89, 0.41, -1.11, -1.07, -0.93, 0.6, 0.28, -0.12, -0.68, -0.66, -0.23, 0.31, -0.51, -0.99, 1.66, 0.73, -0.03, 0.73, -0.71, -0.99, -0.66, 0.12, 1.57, -1.27, -0.15, 0.37, -1.48, -0.03, -0.8, -0.07, 1.26, -0.09, 0.29, -0.61, -0.62, -0.68, -0.16, -0.22, -0.95, -0.5, -0.25, -1.28, -0.98, -0.31, -1.55, 0.09, -0.89, 1.06, 0.19, -1.58, 0.46, 0.2, -0.96, -0.14, -1.2, -1.05, -2.99, -0.58, -0.54, 0.58, -1.38, -1.59, -0.52, 0.67, 0.07, 0.98, -0.99, -0.24, -1.13, -0.54, 0.34, -1.66, -0.49, -0.26, -0.96, -1.25, 0.59, 0.23, 0.72, -0.39, -0.36, -0.21, -0.06, -1.5, -1.01, -0.28, -1.36, -0.25, -0.4, 0.91, -1.5, -0.92, -1.23, -0.44, -0.16, 0.98, -0.37, -0.02, -0.2, -0.77, -2.13, -2.16, -0.68], "report": "Means over 127 cells, each ± its standard error. Learned potentials melted, quenched and relaxed them, and r²SCAN relaxed their middles further.\nLeft out: 1 because the gap was under 0.2 eV.\nThreshold shift from the blank: −0.45 ± 0.08 V. Single cells scatter by 0.87 V, with quartiles of −0.99, −0.44 and +0.09 V.\nThat is a dipole of −0.16 ± 0.03 D for each added cation, counted positive where the hafnia's side is positive.\nFrom the stack with no layer, the shift would be −0.19 ± 0.08 V. The check against measurements didn't settle which zero is better.\nFormal ionic charges on the same atoms, with no electronic screening, would give −0.41 ± 0.36 V from the blank.\nIn 4 of the cells, HSE06 at fixed atoms moves the shift by −0.07 ± 0.03 V. That isn't included.\nNo measured shift was compared for Mo.\nNo measured shift was compared for Pr.\nMo: effective coordination number 4.1, with Mo–O bonds of 1.80 Å. Of its oxygens, 16% also bind Si and 39% Hf. Its depths have a standard deviation of 1.6 Å.\nPr: effective coordination number 5.8, with Pr–O bonds of 2.42 Å. Of its oxygens, 27% also bind Si and 47% Hf. Its depths have a standard deviation of 2.1 Å.\nAgainst the stack with no layer, Si–O–Si bridges change by +0.0 ± 0.2 a cell, and oxygens on just one Si by +0.1 ± 0.4. Against the blank, whose HfO₂ itself opens about two bridges, they change by +2.1 ± 0.2 and −4.1 ± 0.3.\nThickness added to the stack with no layer: +3.60 ± 0.03 Å. The melt was held 3.57 Å taller, by an assumed 49.2 Å³ for each added cation with its oxygen, so this thickness mostly repeats an input.\nGap of the whole slab: 3.40 ± 0.05 eV, against 5.09 in the blank. It is r²SCAN's mean of 2.35 eV, plus the 1.06 eV that HSE06 adds in 4 of the cells.\nIn r²SCAN the highest filled state lies 95% on O, with 39% in the two unmelted outer layers. In r²SCAN the lowest empty state lies 57% on Mo, 38% on O, with 0% in the two unmelted outer layers. A state's shares are as our DFT code divides it among the atoms, and another division would give other shares.\nEnergy to take in a cation from MoO₃ (space group 52, relaxed in r²SCAN in VASP) and Pr₂O₃ (space group 206, relaxed in r²SCAN in VASP): −0.47 ± 0.03 eV. It includes what the fast quench leaves in the glass.\nThe learned potential is poor for open 4f shells, so it melted La in place of Pr, and only the DFT relaxation tells the two apart. There Pr is trivalent, with its 4f electrons held in the core, so their levels are left out of the gap.\nr²SCAN's root mean square force on the melted atoms was 0.24 eV/Å before it relaxed them. The largest force left in a cell has a median of 0.11 eV/Å, and is at most 1.94.", "notes_on_the_results": {"known_limit": "Where our DFT code holds a lanthanide's 4f shell in the core, it uses pslibrary's PAW files with an added f projector. That projector was set by agreement with VASP, so a repeat in VASP isn't wholly independent. "}, "run_times": ["melt and quench of 2 cells with the learned potential PET-MAD, 64 runs (170 atoms): 4,188 to 8,327 s each on 4 vCPUs (AMD EPYC).", "r²SCAN relaxation in our DFT code, 128 runs (170 atoms): 178 to 1,289 s each on 16 vCPUs (AMD EPYC, Intel Xeon).", "HSE06 single point in our DFT code, 4 runs (170 atoms): 519 to 1,327 s each on 16 vCPUs (AMD EPYC, Intel Xeon)."]}